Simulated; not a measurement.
{"formula": "LuVO4", "space_group": "I4_1/a", "property": "surface energy and band edges", "of": {"face": "(0 0 1)", "termination": "2 O, with LuV at 0.89 Å beneath it as cut"}, "method": {"name": "r²SCAN on a slab, with HSE06 for the band edges that are marked so", "program": "dft", "known_error": "In our tests on ten faces, ionisation energies were on average 0.4 eV off in HSE06 and 0.8 in r²SCAN, and up to 1.1 and 1.7 too low (MgO), and seven faces' affinities 0.3 and 0.4 eV off on average, and up to 0.9 and 1.2; the surface energy is untested."}, "notes": ["The cut breaks 16.2 Lu–O (2.34 Å) bonds per nm², for the two new faces together.", "The slab is bare and stoichiometric. A learned potential (PET-OMat) chose its cut and starting positions, from which r²SCAN relaxed it, with its middle held. A reconstruction may have been missed.", "The remaining notes are on the crystal's structure and ground state.", "A real form can lie above another if it is made at high pressure or temperature. DFT can also misrank two forms, as r²SCAN puts rutile above anatase, and hcp Co above bcc.", "In our tests on thirteen oxides of pentavalent V, the gap in r²SCAN was from 13% narrower than the measured one to 30% wider, and more often wider."], "values": {"surface_energy_J_per_m2": 0.86, "ionisation_energy_eV": 7.73, "electron_affinity_eV": 4.79, "ionisation_energy_hse06_eV": 8.48, "electron_affinity_hse06_eV": 4.3, "gap_at_face_eV": 2.94, "tensile_surface_stress_averaged_over_directions_N_per_m": 2.0, "outer_atoms_move_out_from_slab_middle_A": {"O": -0.01}}, "structure": {"origin_choice": 2, "cell": {"a": 4.97, "c": 10.992}, "sites": [["Lu", "4a", 0, 0.25, 0.125], ["V", "4b", 0, 0.25, 0.625], ["O", "16f", 0.1502, 0.006, 0.2938]], "relaxed_in": "r²SCAN", "starting_structure": "a calculated one from the Materials Project", "slab": {"atoms": 36, "thickness_A": 16.5, "surface_cell": {"a": 4.97, "b": 4.97, "gamma": 90.0}}}, "ground_state": {"method": "r²SCAN", "program": "dft", "energy_above_hull_meV_per_atom": 21, "magnetic_order": "none"}, "notes_on_the_results": {"notes": ["The remaining notes are on the crystal's structure and ground state.", "The crystal lies 21 meV per atom above another structure of this formula, a measured one (COD 9013518) in space group I4_1/amd."]}, "run_times": {"this_property": ["The learned potential PET-OMat, first guess at the structure, which DFT may not use (12 atoms): 9 s on 4 vCPUs (Intel Xeon).", "The learned potential PET-OMat, screening and relaxations of candidate slabs, 3 runs (at most 128 atoms): from 2.2 min (1 face) to 10 min (12 faces) on 16 vCPUs (AMD EPYC), summing to 15 min.", "r²SCAN relaxation in a fixed cell, 6 runs (cell with vacuum): from 48 s (24 atoms, 16 k-points, 5 steps) to 4.1 min (72 atoms, 9 k-points, 6 steps) on 16 vCPUs (AMD EPYC), summing to 13 min.", "r²SCAN single point, 7 runs: from 6 s (12 atoms, 5×5×5 k-mesh) to 57 s (48 atoms, 4 k-points, cell with vacuum) on 4 vCPUs (AMD EPYC), summing to 2.8 min.", "r²SCAN single point, 5 runs (cell with vacuum): from 20 s (36 atoms, 25 k-points) to 63 s (72 atoms, 12 k-points) on 16 vCPUs (AMD EPYC), summing to 3.6 min.", "r²SCAN single point with band energies, 3 runs (cell with vacuum): from 38 s (36 atoms, 25 k-points, bands at 38 k-points) to 1.9 min (72 atoms, 12 k-points, bands at 20 k-points) on 16 vCPUs (AMD EPYC), summing to 4.4 min.", "r²SCAN single point with band energies (12 atoms, 75 k-points, bands at 1 k-point): 6 s on 4 vCPUs (AMD EPYC).", "HSE06 single point with band energies (12 atoms, 75 k-points, bands at 2 k-points): 52 s on 16 vCPUs (Intel Xeon).", "HSE06 single point, 3 runs (cell with vacuum): from 77 s (24 atoms, 9 k-points) to 10 min (48 atoms, 4 k-points) on 16 vCPUs (AMD EPYC), summing to 18 min.", "Together these used 15 vCPU-hours.", "These runs were for 3 cuts of its faces together."]}}